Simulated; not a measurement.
{"formula": "SrAg2Ga", "space_group": "P6_3/mmc", "property": "electric field gradients and quadrupole couplings", "method": {"name": "r²SCAN", "program": "dft", "known_error": "In our tests on 74 crystals, 83 quadrupole couplings of various elements lay typically 10% from the measured ones, and within 25% four times in five, though small ones can be far off."}, "notes": ["The gradients are for atoms at rest. Vzz is the tensor's principal value of largest size. A coupling is the size of eQVzz/h, for the isotope's tabulated quadrupole moment Q (Stone, IAEA, INDC(NDS)-0833, 2021)."], "caution": "Some of these results are doubtful; see the notes after them.", "values": {"sites": {"Sr": {"Vzz_1e21_V_per_m2": -4.21, "asymmetry": 0.0, "isotope": "87Sr", "quadrupole_coupling_size_MHz": 31.1, "highest_NQR_line_MHz": 5.18}, "Ag": {"Vzz_1e21_V_per_m2": 11.1, "asymmetry": 0.0}, "Ga": {"Vzz_1e21_V_per_m2": 6.82, "asymmetry": 0.0, "Vzz_axis": "along c", "isotope": "69Ga", "quadrupole_coupling_size_MHz": 28.2, "highest_NQR_line_MHz": 14.1}}}, "structure": {"cell": {"a": 4.57, "c": 10.75}, "sites": [["Sr", "2c", "1/3", "2/3", 0.25], ["Ag", "4f", "1/3", "2/3", 0.5511], ["Ga", "2a", 0, 0, 0]], "relaxed_in": "r²SCAN", "starting_structure": "a guess, made by putting other elements into a known structure and scaling its cell"}, "ground_state": {"method": "r²SCAN", "program": "dft", "energy_above_hull_meV_per_atom": 86, "magnetic_order": "none"}, "notes_on_the_results": {"notes": ["At Ga, a coarser mesh of k-points changes the gradient by 6%.", "By Löwdin's projections, Ga's p orbital along the axis of Vzz holds 0.90 electrons, and the two across it 0.95 each on average. These counts move charge from anions to cations, so they compare only between sites with like neighbours, and to about 0.03 electron. In our tests an imbalance of under 0.2 electron followed the gradient poorly.", "At Sr and Ag, a coarser mesh of k-points may change the gradient by up to a quarter, or by 0.04 × 10²¹ V/m² where it is small.", "The remaining notes are on the crystal's structure and ground state.", "The crystal's relaxation moved far from the starting structure.", "Another structure of this formula, one from Alexandria in space group Pnma, lies 37 meV per atom below the crystal."]}, "run_times": {"this_property": ["r²SCAN single point with electric field gradients (8 atoms, 2,592 k-points): 11 s on 16 vCPUs (AMD EPYC).", "r²SCAN single point with electric field gradients (8 atoms, 1,176 k-points): 25 s on 4 vCPUs (Intel Xeon).", "r²SCAN single point (8 atoms, 605 k-points): 17 s on 4 vCPUs (Intel Xeon).", "Together these used 5.7 vCPU-minutes."]}}